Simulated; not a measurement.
{"formula": "Cs2CePm2Se6", "space_group": "C2/m", "property": "band gap", "method": {"name": "HSE06, without phonons or spin–orbit coupling", "program": "our DFT code", "known_error": "In our three tests on gaps that end in an empty f level, HSE06 without spin–orbit coupling lay 0 to 1.1 eV above the measured optical gap."}, "notes": ["Real 4f levels can lie within the gap, and absorb light below it.", "Coordinates of k are in the reciprocal axes of the conventional cell.", "The remaining notes are on the crystal's structure and ground state.", "Pm is calculated as trivalent, with its 4f electrons held in the core, so their moment and levels are left out. Its PAW file is pslibrary's, regenerated with an added f projector that was set by agreement with VASP.", "r²SCAN leaves the 4f electron of trivalent Ce at the Fermi level, which can make an insulator a metal. A partly filled 4f shell has several states in r²SCAN, and a calculation can end in one that is up to 0.1 eV per atom above the lowest."], "caution": "The crystal's structure or ground state is in some doubt; see the notes after the results.", "values": {"band_gap_eV": 2.12, "gap_type": "indirect, but nearly direct", "valence_top_at": "Γ", "conduction_bottom_at": "zone-boundary point k = (0.5, 0.5, −0.5)", "least_direct_gap_eV": 2.15, "least_direct_gap_at": "zone-boundary point k = (0, 0, 0.5)"}, "structure": {"cell": {"a": 7.363, "b": 12.731, "c": 8.824, "beta": 106.48}, "sites": [["Cs", "4g", 0, 0.1693, 0], ["Ce", "2c", 0, 0, 0.5], ["Pm", "4h", 0, 0.3335, 0.5], ["Se", "4i", 0.2614, 0, 0.3139], ["Se", "8j", 0.2261, 0.1626, 0.6865]], "relaxed_in": "r²SCAN+rVV10", "starting_structure": "a calculated one from the Alexandria database"}, "ground_state": {"method": "r²SCAN+rVV10", "program": "our DFT code", "energy_above_hull_meV_per_atom": 29, "band_gap_eV": 1.19, "magnetic_order_without_the_4f_moments_of_Pm": "none"}, "notes_on_the_results": {"notes": ["The remaining notes are on the crystal's structure and ground state.", "Its Ce comes out tetravalent, with no moment, which is doubtful in a compound without N, O, F or Cl: in our tests Ce was trivalent in all 30 such compounds that had a gap and a measured structure, though most of their formulas ask for that. So the real crystal, if it exists, may have moments on Ce, and then a narrower gap or none, whatever the method's usual error."]}, "run_times": {"this_property": ["Our DFT code, HSE06 single point with band energies (11 atoms, 45 k-points, bands at 5 k-points): 3.2 min on 32 vCPUs (Intel Xeon)."]}}